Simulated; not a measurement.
{"formula": "Li2BaMg2Ge2", "space_group": "R-3m", "property": "band gap", "method": {"name": "HSE06, without phonons or spin–orbit coupling", "program": "dft", "known_error": "In our tests HSE06 closed several narrow gaps, of up to 0.3 eV, and an optical one of 0.75 eV. A zero can also be false where the real crystal has a lower symmetry."}, "caution": "The crystal's structure or ground state is in some doubt; see the notes after the results.", "structure": {"cell": {"a": 4.592, "c": 26.227}, "sites": [["Li", "6c", 0, 0, 0.4303], ["Ba", "3a", 0, 0, 0], ["Mg", "6c", 0, 0, 0.1359], ["Ge", "6c", 0, 0, 0.2422]], "relaxed_in": "r²SCAN", "starting_structure": "a measured one from the Crystallography Open Database"}, "values": {"band_gap_eV": 0.0}, "ground_state": {"method": "r²SCAN", "program": "dft", "energy_above_hull_meV_per_atom": 0, "band_gap_eV": 0.0, "magnetic_order": "none"}, "notes_on_the_results": {"notes": ["The bands touch, cross or nearly do, so any gap is under 0.05 eV.", "The band edges aren't followed once the gap has closed, so how far the bands overlap or have crossed is unknown.", "The remaining notes are on the crystal's structure and ground state.", "The ground state's bands, in r²SCAN, touch or overlap only slightly, and that functional can close a real gap."]}, "run_times": {"this_property": ["HSE06 single point with band energies (7 atoms, 100 k-points, bands at 1 k-point): 8.6 min on 16 vCPUs (AMD EPYC)."]}}